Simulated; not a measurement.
{"formula": "GdYH2I4", "space_group": "P-6m2", "property": "relaxed structure and formation energy", "method": {"name": "r²SCAN+rVV10", "program": "our DFT code", "known_error": "On layered crystals in our tests, it missed measured formation enthalpies by 0.08 eV per atom and volumes by 1.9% on average. Its competing phases and elements may have used any of our builds. Put on one zero, their energies agreed within 0.13 meV per atom in nine of ten, but about one magnetic run in fifty ended in another state."}, "notes": ["A learned potential took the relaxation's first steps, and DFT finished it. No distortion of lower symmetry was looked for, except any that an order of spins or orbitals brings, so the crystal may be unstable against one.", "The values with spin–orbit coupling rest on a further run, with no atom moved and the spins started along c. All the others leave it out. In our tests on six compounds, our DFT code and VASP differed by 0.01 eV per atom on average in the coupling's effect on the formation energy.", "The hull is built from a list of measured and predicted phases of these elements, in the same method. Most of those were relaxed by a learned potential and then loosely by DFT, which in a few left the potential's cell as it was.", "In our tests the cohesive energies of 22 transition metals missed by 0.4 eV per atom on average, and a compound carries its elements' errors in proportion.", "The formation energy leaves out zero-point energy, which matters with so much hydrogen.", "A label such as H1 counts that element's sites, in the structure's order.", "Our list of phases has no other structure of this formula, so none was compared.", "Its gap is called direct or indirect in the zone of the magnetic cell, which is 4 times as large as the crystal's primitive cell and folds its bands.", "The gap of a halide in r²SCAN+rVV10 is typically 25 to 35% too narrow, by our tests.", "With spin–orbit coupling a gap in r²SCAN+rVV10 is usually too narrow, so it needn't be nearer the real one than the gap without.", "r²SCAN+rVV10 can choose the wrong magnetic order, or give one to a crystal that really has none."], "caution": "Some of these results are doubtful; see the notes after them.", "structure": {"cell": {"a": 4.003, "c": 15.452}, "sites": [["Gd", "1a", 0, 0, 0], ["Y", "1b", 0, 0, 0.5], ["H", "1c", "1/3", "2/3", 0], ["H", "1f", "2/3", "1/3", 0.5], ["I", "2h", "1/3", "2/3", 0.3637], ["I", "2i", "2/3", "1/3", 0.1377]], "relaxed_in": "r²SCAN+rVV10", "before_relaxation": {"source": "a calculated one from the Open Quantum Materials Database", "space_group": "P-6m2", "cell": {"a": 4.017, "c": 16.638}, "sites": [["Gd", "1a", 0, 0, 0], ["Y", "1b", 0, 0, 0.5], ["H", "1c", "1/3", "2/3", 0], ["H", "1f", "2/3", "1/3", 0.5], ["I", "2h", "1/3", "2/3", 0.373], ["I", "2i", "2/3", "1/3", 0.1277]]}}, "values": {"formation_energy_eV_per_atom": -1.391, "energy_above_hull_meV_per_atom": 0, "cohesive_energy_eV_per_atom": 3.78, "band_gap_eV": 2.7, "gap_is_direct": false, "least_direct_gap_eV": 2.71, "density_g_per_cm3": 5.85, "volume_Å3_per_atom": 26.8, "magnetic_order": "antiferromagnetic", "kind_of_order_is_decided_in_this_method": true, "net_moment_μB_per_formula_unit": 0.0, "formation_energy_with_spin_orbit_eV_per_atom": -1.378, "band_gap_with_spin_orbit_eV": 2.4, "dimensions_of_bonding": 2, "is_polar": false, "nearest_neighbours_Å": {"Gd–H": 2.31, "Y–H": 2.31, "Y–I": 3.13, "Gd–I": 3.14}, "neighbours": {"Gd": "3 H at 2.31 Å and 6 I at 3.14 Å [GdH₃I₆ tricapped trigonal prism]", "Y": "3 H at 2.31 Å and 6 I at 3.13 Å", "H1": "3 Gd at 2.31 Å", "H2": "3 Y at 2.31 Å", "I1": "3 Y at 3.13 Å", "I2": "3 Gd at 3.14 Å"}, "lowest_mixture_of_other_formulas": [{"formula": "GdHI2", "space_group": "P6_3/mmc", "share_of_atoms": 0.5, "formation_energy_eV_per_atom": -1.388, "structure_is_from": "OQMD"}, {"formula": "YHI2", "space_group": "P6_3/mmc", "share_of_atoms": 0.5, "formation_energy_eV_per_atom": -1.394, "structure_is_from": "OQMD"}], "energy_above_that_mixture_meV_per_atom": 0}, "notes_on_the_results": {"notes": ["Through its 3 H and 6 I, Gd shares faces with 6 Gd. Through its 3 H and 6 I, Y shares faces with 6 Y.", "The strongest bonds, judged by their lengths, form layers, and the shortest contact between those is I–I at 4.19 Å.", "The formation energy is relative to ferromagnetic hcp Gd, hcp Y (ferromagnetic in r²SCAN+rVV10, unlike the real metal; the moments lower that metal by about 40 meV per Y atom), H₂ molecules and solid I₂.", "Its band edges weren't searched for again with spin–orbit coupling, so its gap with that may be too wide."]}, "run_times": {"relaxation_and_ground_state": ["The learned potential PET-OMat, first guess at the structure, which DFT may not use (8 atoms): 13 s on 4 vCPUs (Intel Xeon).", "Our DFT code, r²SCAN+rVV10 single point, 10 runs (spin-polarised): from 11 s (8 atoms, 50 k-points, light settings) to 39 s (16 atoms, 36 k-points, light settings) on 4 vCPUs (Intel Xeon), summing to 3.6 min.", "Our DFT code, r²SCAN+rVV10 single point, 2 runs (spin-polarised, light settings): 19 s (16 atoms, 64 k-points) and 22 s (32 atoms, 24 k-points) on 16 vCPUs (Intel Xeon).", "Our DFT code, r²SCAN+rVV10 relaxation, 7 runs (spin-polarised): from 7 s (16 atoms, 24 k-points, 2 steps) to 2.0 min (32 atoms, 144 k-points, 2 steps) on 16 vCPUs, summing to 4.8 min.", "Our DFT code, r²SCAN+rVV10 relaxation (8 atoms, 72 k-points, spin-polarised, 2 steps): 22 s on 4 vCPUs (Intel Xeon).", "Our DFT code, r²SCAN+rVV10 single point with band energies, 4 runs (32 atoms, spin-polarised): from 26 s (9 k-points, bands at 13 k-points) to 2.1 min (144 k-points, bands at 28 k-points) on 16 vCPUs, summing to 5.0 min.", "Our DFT code, r²SCAN+rVV10+SOC single point with band energies (32 atoms, 9 k-points, bands at 13 k-points): 1.7 min on 16 vCPUs (Intel Xeon).", "Together these used 3.5 vCPU-hours."]}}